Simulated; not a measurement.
{"formula": "Hf4Ru5In", "space_group": "P4/mmm", "property": "relaxed structure and formation energy", "method": {"name": "r²SCAN", "program": "dft", "known_error": "On alloys and other crystals with few anions or none in our tests, it missed measured formation enthalpies by 0.05 eV per atom and volumes by 1.5% on average. Its competing phases and elements may have used any of our builds. Put on one zero, their energies agreed within 0.13 meV per atom in nine of ten, but about one magnetic run in fifty ended in another state."}, "notes": ["A learned potential took the relaxation's first steps, and DFT finished it. No distortion of lower symmetry was looked for, except any that an order of spins or orbitals brings, so the crystal may be unstable against one.", "The values with spin–orbit coupling rest on a further run, with no atom moved. All the others leave it out.", "The hull is built from a list of measured and predicted phases of these elements, in the same method. Most of those were relaxed by a learned potential and then loosely by DFT, which in a few left the potential's cell as it was.", "In our tests the cohesive energies of 22 transition metals missed by 0.4 eV per atom on average, and a compound carries its elements' errors in proportion.", "The states at the Fermi level are averaged over about 0.1 eV.", "A label such as Hf1 counts that element's sites, in the structure's order.", "The formation energy is relative to hcp Hf, hcp Ru and tetragonal In.", "Our list of phases has no other structure of this formula, so none was compared."], "structure": {"cell": {"a": 3.234, "c": 16.04}, "sites": [["Hf", "2g", 0, 0, 0.1014], ["Hf", "2g", 0, 0, 0.3043], ["Ru", "1c", 0.5, 0.5, 0], ["Ru", "2h", 0.5, 0.5, 0.1991], ["Ru", "2h", 0.5, 0.5, 0.3971], ["In", "1b", 0, 0, 0.5]], "relaxed_in": "r²SCAN", "before_relaxation": {"source": "a calculated one from the Open Quantum Materials Database", "space_group": "P4/mmm", "cell": {"a": 3.247, "c": 16.137}, "sites": [["Hf", "2g", 0, 0, 0.1012], ["Hf", "2g", 0, 0, 0.3036], ["Ru", "1c", 0.5, 0.5, 0], ["Ru", "2h", 0.5, 0.5, 0.1988], ["Ru", "2h", 0.5, 0.5, 0.3961], ["In", "1b", 0, 0, 0.5]]}}, "values": {"formation_energy_eV_per_atom": -0.739, "energy_above_hull_meV_per_atom": 12, "cohesive_energy_eV_per_atom": 6.67, "band_gap_eV": 0.0, "states_at_fermi_level_per_eV_per_atom": 0.21, "unenhanced_sommerfeld_coefficient_mJ_per_K2_per_mol_of_atoms": 0.48, "density_g_per_cm3": 13.21, "volume_Å3_per_atom": 16.77, "magnetic_order": "none", "formation_energy_with_spin_orbit_eV_per_atom": -0.747, "band_gap_with_spin_orbit_eV": 0.0, "states_at_fermi_level_with_spin_orbit_per_eV_per_atom": 0.21, "dimensions_of_bonding": 3, "is_polar": false, "nearest_neighbours_Å": {"Hf–Ru": 2.73, "Ru–In": 2.82}, "neighbours": {"Hf1": "8 Ru (4 at 2.77 and 4 at 2.81 Å) and 6 Hf (4 at 3.23 and 2 at 3.25 Å)", "Hf2": "8 Ru (4 at 2.73 and 4 at 2.84 Å), 1 In at 3.14 Å and 5 Hf (4 at 3.23 and 1 at 3.25 Å)", "Ru1": "8 Hf at 2.81 Å and 6 Ru (2 at 3.19 and 4 at 3.23 Å)", "Ru2": "8 Hf (4 at 2.77 and 4 at 2.84 Å) and 6 Ru (1 at 3.18, 1 at 3.19 and 4 at 3.23 Å)", "Ru3": "4 Hf at 2.73 Å, 4 In at 2.82 Å and 6 Ru (1 at 3.18, 4 at 3.23 and 1 at 3.30 Å)", "In": "8 Ru at 2.82 Å, 2 Hf at 3.14 Å and 4 In at 3.23 Å"}, "lowest_mixture_of_other_formulas": [{"formula": "Hf5Ru6In", "space_group": "Immm", "share_of_atoms": 0.6, "formation_energy_eV_per_atom": -0.776, "structure_is_by_analogy": true}, {"formula": "Hf3Ru4In", "space_group": "R-3m", "share_of_atoms": 0.4, "formation_energy_eV_per_atom": -0.714, "structure_is_from": "Alexandria"}], "energy_above_that_mixture_meV_per_atom": 12}, "notes_on_the_results": {"notes": ["The relaxed crystal is itself among the listed phases, one from OQMD.", "No lower state came from starting with parallel spins."]}, "run_times": {"relaxation_and_ground_state": ["The learned potential PET-MAD, first guess at the structure, which DFT may not use (10 atoms): 11 s on 4 vCPUs (Intel Xeon).", "r²SCAN single point, 3 runs (10 atoms): from 9 s (256 k-points, light settings) to 22 s (256 k-points, spin-polarised, light settings) on 4 vCPUs, summing to 46 s.", "r²SCAN single point, 2 runs (10 atoms): 8 s (512 k-points) and 10 s (256 k-points, spin-polarised, light settings) on 16 vCPUs.", "r²SCAN relaxation, 2 runs (10 atoms): 18 s (256 k-points, 5 steps) and 37 s (512 k-points, 4 steps) on 4 vCPUs (Intel Xeon 6975P-C).", "r²SCAN single point with band energies (10 atoms, 288 k-points, bands at 141 k-points): 16 s on 16 vCPUs (AMD EPYC).", "r²SCAN single point with density of states (10 atoms, 162 k-points, 1,296-point k-mesh for the density of states): 24 s on 4 vCPUs (AMD EPYC).", "r²SCAN+SOC single point with density of states (10 atoms, 162 k-points, 1,296-point k-mesh for the density of states): 4 s on one H100 GPU.", "Together these used 18 vCPU-minutes and 4 s of an H100."]}}